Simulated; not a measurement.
{"formula": "Sr6Mn5O15", "space_group": "R32", "property": "lattice thermal conductivity", "of": {"temperature_K": 300}, "method": {"name": "the phonons' Boltzmann equation with three-phonon, four-phonon and isotope scattering but none by spins, and wave-like tunnelling between branches, on forces from r²SCAN+U", "program": "The DFT code, phono3py 4.13 and FourPhonon 1.3, with our own scripts for the force constants", "known_error": "In our test of r²SCAN near 300 K on 44 crystals that are bonded in three dimensions, it lay typically 13% above single crystals' measured values and 50% above polycrystals', and one in ten was off by a factor of 2. None of those was a metal or a magnet, or held hydrogen."}, "notes": ["The crystal is taken as perfectly ordered, and any mixing of its elements on one kind of site, as in a solid solution, would usually lower the conductivity, and greatly if their masses differ widely.", "The conductivity is a mean over directions, for the perfect lattice as it is at 0 K, whether or not that survives to this temperature.", "The force constants were fitted to the forces in 28 randomly displaced supercells, with Born charges found by perturbation theory with PBEsol+U, on the crystal as relaxed in that, with a U of 3.9 eV on Mn.", "The forces are those of the antiferromagnetic state that was calculated, at 0 K. Heat that the spins carry is left out, and so is their scattering of phonons. That scattering would lower the lattice's part, above all where the spins are disordered. In our test at 300 K, MnF₂, MnO and MnTe, and NiO and Fe₂O₃ with a U, came out at 0.7 to 1.4 times their measured conductivities, but Cr₂O₃ at 3.4 times.", "The strongest bonds set the cubic forces' share, which says little of a loosely held atom.", "The carriers' medians are weighted by the heat that each mode carries, and that of the free path needn't be the product of the other two. These medians follow whichever modes still carry the heat, so more scattering can raise them.", "The carriers' speed along a direction is only its part that way, and the figures that name no direction are of the mean.", "Branches are counted from the lowest at each wavevector.", "The phonons' mesh has 225 wavevectors, and a listed mode's share of the heat is that of all its equivalent wavevectors together. The modes nearest Γ also stand for the longer waves that the mesh misses, so their shares, and those of the lowest frequencies, depend on the mesh. The four-phonon rates are sampled at random, so the lifetime and share of a mode that is scattered mostly that way can be far off.", "Tunnelling between branches is in the conductivity, and is left out of the shares of the heat and of the medians.", "An element's sites are numbered in the order in which the structure lists them.", "The heat capacity and the diffusivity too are the vibrations' alone.", "Wavevectors q are in the reciprocal axes of the conventional cell.", "The remaining notes are on the crystal's structure and ground state.", "In our tests on oxides, the gap in r²SCAN with a U missed measured ones by 0.5 eV on average, and was about as often too wide as too narrow.", "r²SCAN+U can choose the wrong magnetic order, or give one to a crystal that really has none."], "values": {"conductivity_W_per_m_K": 2.0, "conductivity_by_axis_W_per_m_K": {"a": 1.4, "b": 1.4, "c": 3.3}, "isotopically_pure_conductivity_W_per_m_K": 2.0, "conductivity_in_100_nm_grains_W_per_m_K": 1.8, "conductivity_by_axis_within_one_100_nm_grain_W_per_m_K": {"a": 1.2, "b": 1.2, "c": 3.1}, "frequency_below_which_heat_is_carried_in_100_nm_grains_cm-1": {"50%": 67, "90%": 303}, "percent_of_heat_by_the_lowest_three_branches_in_100_nm_grains": 54, "lattice_thermal_diffusivity_mm2_per_s": 0.8, "isochoric_heat_capacity_MJ_per_m3_K": 2.55, "heat_carriers": {"median_free_path_nm": 10, "median_speed_km_per_s": 2.8, "median_lifetime_ps": 3.4, "percent_of_heat_capacity_that_carries_half_the_heat": 0.76}, "heat_carriers_along_the_best_direction": {"median_speed_km_per_s": 2.5, "median_lifetime_ps": 1.1, "percent_of_heat_capacity_that_carries_half_the_heat": 1.3}, "heat_carriers_along_the_worst_direction": {"median_speed_km_per_s": 2.2, "median_lifetime_ps": 5.4, "percent_of_heat_capacity_that_carries_half_the_heat": 0.16}, "frequency_below_which_heat_is_carried_cm-1": {"50%": 59, "90%": 300}, "percent_of_heat_by_frequency_cm-1": {"0 to 50": 39, "50 to 100": 25, "100 to 150": 6, "150 to 200": 10, "200 to 250": 3, "250 to 300": 7, "300 to 350": 4, "350 to 400": 1, "400 to 450": 2, "over 450": 4}, "percent_of_heat_by_branch": {"1": 20, "2": 25, "3": 15, "4": 2, "5": 1, "6": 0, "7 to 78": 37}, "modes_that_carry_the_most_heat": [{"branch": 2, "at": "q = (1/5, 0, 0)", "equivalent_wavevectors": 6, "frequency_cm-1": 27, "speed_km_per_s": 3.3, "lifetime_ps": 19, "percent_of_heat": 8.3}, {"branch": 3, "at": "q = (1/5, 0, 0)", "equivalent_wavevectors": 6, "frequency_cm-1": 47, "speed_km_per_s": 5.4, "lifetime_ps": 5.5, "percent_of_heat": 6.4}, {"branch": 1, "at": "q = (1/5, 0, 0)", "equivalent_wavevectors": 6, "frequency_cm-1": 21, "speed_km_per_s": 2.5, "lifetime_ps": 18, "percent_of_heat": 4.8}, {"branch": 1, "at": "q = (1/5, 0, 1/3)", "equivalent_wavevectors": 6, "frequency_cm-1": 36, "speed_km_per_s": 2.9, "lifetime_ps": 9.7, "percent_of_heat": 3.0}, {"branch": 3, "at": "q = (0, 1/5, 1/3)", "equivalent_wavevectors": 6, "frequency_cm-1": 67, "speed_km_per_s": 4.2, "lifetime_ps": 4.3, "percent_of_heat": 2.9}, {"branch": 2, "at": "q = (1/5, 0, 1/3)", "equivalent_wavevectors": 6, "frequency_cm-1": 43, "speed_km_per_s": 3.5, "lifetime_ps": 6.0, "percent_of_heat": 2.8}, {"branch": 2, "at": "q = (0, 1/5, 1/3)", "equivalent_wavevectors": 6, "frequency_cm-1": 44, "speed_km_per_s": 3.1, "lifetime_ps": 7.3, "percent_of_heat": 2.7}, {"branch": 3, "at": "q = (0, 0, 1/3)", "equivalent_wavevectors": 2, "frequency_cm-1": 59, "speed_km_per_s": 5.3, "lifetime_ps": 5.7, "percent_of_heat": 2.7}], "heat_capacity_weighted_anharmonic_linewidth_percent_of_frequency": 3.6, "cubic_forces_at_classical_thermal_displacements_percent_of_harmonic": 14, "four_phonon_percent_of_heat_carrying_phonons_scattering": 16, "tunnelling_percent_of_conductivity": 32}, "structure": {"cell": {"a": 9.561, "c": 12.683}, "sites": [["Sr", "9d", 0.3546, 0, 0], ["Sr", "9e", 0.6679, 0, 0.5], ["Mn", "3a", 0, 0, 0], ["Mn", "6c", 0, 0, 0.2057], ["Mn", "6c", 0, 0, 0.4037], ["O", "9e", 0.1523, 0, 0.5], ["O", "18f", 0.0116, 0.1635, 0.1246], ["O", "18f", 0.0095, 0.8484, 0.6868]], "relaxed_in": "r²SCAN+U (U = 1.7 eV on Mn)", "starting_structure": "a guess, made by putting other elements into another crystal's structure, and relaxing or resizing it with learned potentials"}, "ground_state": {"method": "r²SCAN+U", "program": "dft", "energy_above_hull_meV_per_atom": 17, "magnetic_order": "antiferromagnetic"}, "notes_on_the_results": {"notes": ["The conductivity would be 17% higher without four-phonon scattering, and unchanged in the relaxation-time approximation.", "Our own correction for the longest sound waves, which phono3py's mesh samples poorly, gives 11% of the conductivity.", "The grains' walls are taken to scatter every phonon. The conductivity in grains includes 0.65 W/(m K) of tunnelling, which was calculated again with the walls' scattering added to the modes' widths. The values by axis within one grain include tunnelling.", "Tunnelling isn't calculated again for the mean values without four-phonon scattering and with one isotope of each element, but is held at 0.65 W/(m K).", "By the fitted force constants, the lowest optical mode at Γ is 77 cm⁻¹, with 64% of its kinetic energy on O (50% on O2) and 33% on Sr (28% on Sr2); and the lowest mode of the waves that double the cell, at q = (0, 1/2, 1), is 60 cm⁻¹, moving the atoms mostly along c, with 51% of its kinetic energy on Sr (31% on Sr2 and 21% on Sr1), 26% on Mn (10% on Mn3) and 23% on O (12% on O2). A mode can be low because its atoms are heavy, so these shares needn't show which atom is held most loosely.", "A separate calculation of its harmonic spectrum, by frozen waves, found no imaginary mode at its own wavevectors."]}, "run_times": {"this_property": ["Drawing of randomly displaced supercells: 5 s on 4 vCPUs (AMD EPYC).", "r²SCAN+U single point, 32 runs (spin-polarised): from 57 s (208 atoms, 2 k-points) to 13 min (260 atoms, 12 k-points) on 16 vCPUs (AMD EPYC), summing to 79 min.", "PBEsol+U single point (52 atoms, 16 k-points, spin-polarised): 24 s on 4 vCPUs (AMD EPYC).", "PBEsol+U single point (52 atoms, 4×4×4 k-mesh, spin-polarised): 26 s on 16 vCPUs (AMD EPYC).", "PBEsol+U relaxation (52 atoms, 16 k-points, spin-polarised, 6 steps): 22 s on 16 vCPUs (AMD EPYC).", "PBEsol+U single point with band energies, 2 runs (52 atoms, 4×4×4 k-mesh, spin-polarised): 38 s (bands at 28 k-points) and 57 s (bands at 26 k-points) on 16 vCPUs (AMD EPYC).", "PBEsol+U DFPT permittivity and Born charges with their ground state (52 atoms, 50 k-points, further k-points of its own for the field's response, spin-polarised): 1.8 min on 16 vCPUs (AMD EPYC).", "phono3py and FourPhonon, phonon Boltzmann transport with three-phonon scattering and randomly sampled four-phonon processes, after a fit of force constants to given forces (26 atoms, 225 three-phonon q-points): 4.5 min on 16 vCPUs (AMD EPYC).", "Together these used 23 vCPU-hours."]}}